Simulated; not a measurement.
{"material": "amorphous Ga₀.₈Ti₀.₂O₁.₆ on 4H-SiC", "family": "amorphous insulators on GaN and silicon carbide", "design": {"channel": "4H-SiC", "host": "Ga", "guest": "Ti", "share": 0.2, "nitrogen": 0}, "what": "one periodic stack of amorphous Ga₀.₈Ti₀.₂O₁.₆ and 4H-SiC(0001), with two interfaces", "formula": "Ga32Ti8C120H24O76Si120", "method": "Quenched from the melt with the learned potential PET-MAD, and partly relaxed in r²SCAN with the channel's inner planes held. The barriers use this stack's line-up, HSE06 edges for the channel, and dielectric-dependent PBE0 edges for the vibrating glass. The channel is two mirrored halves, whose backs are capped with hydrogen and face each other across a gap.", "check_against_measurements": {"summary": "Barriers for holes were compared with 18 photoemission values from three groups, mostly of simple oxides on GaN. A change of insulator within one group's values was 0.63 eV off, against 1.03 eV for predicting no change, but among the metal oxides alone it was hardly better than predicting no change. Barriers for electrons failed the same check (1.6 eV off, no better than no change), and oxynitrides, the interface's own dipole and the other properties are unchecked.", "properties": {"barrier for holes": {"bar": "missed, with an error in a change of 0.63 eV, where 0.5 was allowed and predicting no change gives 1.03", "least_change_taken_as_resolved": "0.65 eV"}}, "failed": {"barrier for electrons": "an error in a change of 1.63 eV, against a bar of 0.50 and 1.60 for predicting no change"}}, "known_limit": "Against 12 measured cases on GaN and SiC, ten of this method's conduction edges were within about 0.8 eV, as often high as low. MgO's was about 3 eV too low, and that of an oxide of Al and Ti 1.5 eV too high. So a change in the barrier for electrons between insulators was no better than predicting none.", "caveats": ["By our own rule, a cell is partly crystallised if its cations' strongest Bragg peak is over half a perfect crystal's. Glassy ones have 0.15 to 0.4 of it, and some lie between.", "The hybrid's gaps of these glasses can miss those of real films by about 2 eV either way. Silica's is 9.9 eV against a measured 8.9 (Afanas'ev and Stesmans, 2000), and MgO's barriers on GaN are 2.3 eV for holes and 0.1 for electrons, against a measured 1.2 and 2.8 (Supardan and colleagues, 2019)."], "quench_ps": 14.1, "partly_crystallised": false, "strongest_bragg_peak_of_the_cations": 0.452, "barriers_ev": {"electrons": -0.413, "holes": 2.289}, "r2scan_gap_at_one_k_point_ev": 1.993, "largest_force_left_ev_angstrom": 0.1, "structure_from_learned_potential": {"lattice_angstrom": [[9.228, 5.328, 0.0], [-9.228, 5.328, 0.0], [0.0, 0.0, 44.166]], "sites_fractional": [["Si", 0.9988, 0.4996, 0.6206], ["Si", 0.1675, 0.8318, 0.6201], ["Si", 0.0008, 0.9975, 0.6217], ["Si", 0.163, 0.3307, 0.6194], ["Si", 0.3293, 0.6664, 0.6202], ["Si", 0.3299, 0.1685, 0.6224], ["Si", 0.4985, 0.5038, 0.6205], ["Si", 0.6663, 0.831, 0.6232], ["Si", 0.4997, 0.0019, 0.6203], ["Si", 0.6678, 0.3369, 0.62], ["Si", 0.834, 0.6685, 0.6208], ["Si", 0.8318, 0.1686, 0.6207], ["C", 0.1646, 0.6654, 0.6057], ["C", 0.3317, 0.0015, 0.6068], ["C", 0.1634, 0.1649, 0.6063], ["C", 0.3303, 0.4993, 0.6061], ["C", 0.4997, 0.8321, 0.6074], ["C", 0.4986, 0.3351, 0.6073], ["C", 0.6672, 0.6674, 0.6066], ["C", 0.8327, 0.9995, 0.6083], ["C", 0.6667, 0.169, 0.6057], ["C", 0.8344, 0.5027, 0.6063], ["C", 0.0003, 0.8331, 0.6064], ["C", 0.9984, 0.3336, 0.6061], ["Si", 0.1663, 0.6664, 0.5633], ["Si", 0.3329, 0.0006, 0.564], ["Si", 0.1659, 0.1659, 0.5637], ["Si", 0.3329, 0.4999, 0.5635], ["Si", 0.5003, 0.833, 0.5642], ["Si", 0.4995, 0.3334, 0.5641], ["Si", 0.6668, 0.6669, 0.5639], ["Si", 0.833, 0.9996, 0.5645], ["Si", 0.6667, 0.1671, 0.5634], ["Si", 0.8336, 0.5007, 0.5636], ["Si", 1.0, 0.8334, 0.5637], ["Si", 0.9995, 0.3333, 0.5634], ["C", 0.1667, 0.5, 0.5493], ["C", 0.3333, 0.8333, 0.5493], ["C", 0.1667, 1.0, 0.5493], ["C", 0.3333, 0.3333, 0.5493], ["C", 0.5, 0.6667, 0.5493], ["C", 0.5, 0.1667, 0.5493], ["C", 0.6667, 0.5, 0.5493], ["C", 0.8333, 0.8333, 0.5493], ["C", 0.6667, 1.0, 0.5493], ["C", 0.8333, 0.3333, 0.5493], ["C", 0.0, 0.6667, 0.5493], ["C", 0.0, 0.1667, 0.5493], ["Si", 0.1667, 0.5, 0.5065], ["Si", 0.3333, 0.8333, 0.5065], ["Si", 0.1667, 1.0, 0.5065], ["Si", 0.3333, 0.3333, 0.5065], ["Si", 0.5, 0.6667, 0.5065], ["Si", 0.5, 0.1667, 0.5065], ["Si", 0.6667, 0.5, 0.5065], ["Si", 0.8333, 0.8333, 0.5065], ["Si", 0.6667, 1.0, 0.5065], ["Si", 0.8333, 0.3333, 0.5065], ["Si", 0.0, 0.6667, 0.5065], ["Si", 0.0, 0.1667, 0.5065], ["C", 0.1667, 0.6667, 0.4922], ["C", 0.3333, 0.0, 0.4922], ["C", 0.1667, 0.1667, 0.4922], ["C", 0.3333, 0.5, 0.4922], ["C", 0.5, 0.8333, 0.4922], ["C", 0.5, 0.3333, 0.4922], ["C", 0.6667, 0.6667, 0.4922], ["C", 0.8333, 0.0, 0.4922], ["C", 0.6667, 0.1667, 0.4922], ["C", 0.8333, 0.5, 0.4922], ["C", 0.0, 0.8333, 0.4922], ["C", 0.0, 0.3333, 0.4922], ["Si", 0.1667, 0.6667, 0.4494], ["Si", 0.3333, 0.0, 0.4494], ["Si", 0.1667, 0.1667, 0.4494], ["Si", 0.3333, 0.5, 0.4494], ["Si", 0.5, 0.8333, 0.4494], ["Si", 0.5, 0.3333, 0.4494], ["Si", 0.6667, 0.6667, 0.4494], ["Si", 0.8333, 0.0, 0.4494], ["Si", 0.6667, 0.1667, 0.4494], ["Si", 0.8333, 0.5, 0.4494], ["Si", 0.0, 0.8333, 0.4494], ["Si", 0.0, 0.3333, 0.4494], ["C", 1.0, 0.5, 0.4353], ["C", 0.1667, 0.8333, 0.4353], ["C", 0.0, 0.0, 0.4353], ["C", 0.1667, 0.3333, 0.4353], ["C", 0.3333, 0.6667, 0.4353], ["C", 0.3333, 0.1667, 0.4353], ["C", 0.5, 0.5, 0.4353], ["C", 0.6667, 0.8333, 0.4353], ["C", 0.5, 1.0, 0.4353], ["C", 0.6667, 0.3333, 0.4353], ["C", 0.8333, 0.6667, 0.4353], ["C", 0.8333, 0.1667, 0.4353], ["Si", 1.0, 0.5, 0.3924], ["Si", 0.1667, 0.8333, 0.3924], ["Si", 0.0, 0.0, 0.3924], ["Si", 0.1667, 0.3333, 0.3924], ["Si", 0.3333, 0.6667, 0.3924], ["Si", 0.3333, 0.1667, 0.3924], ["Si", 0.5, 0.5, 0.3924], ["Si", 0.6667, 0.8333, 0.3924], ["Si", 0.5, 1.0, 0.3924], ["Si", 0.6667, 0.3333, 0.3924], ["Si", 0.8333, 0.6667, 0.3924], ["Si", 0.8333, 0.1667, 0.3924], ["C", 0.1667, 0.6667, 0.3782], ["C", 0.3333, 0.0, 0.3782], ["C", 0.1667, 0.1667, 0.3782], ["C", 0.3333, 0.5, 0.3782], ["C", 0.5, 0.8333, 0.3782], ["C", 0.5, 0.3333, 0.3782], ["C", 0.6667, 0.6667, 0.3782], ["C", 0.8333, 0.0, 0.3782], ["C", 0.6667, 0.1667, 0.3782], ["C", 0.8333, 0.5, 0.3782], ["C", 0.0, 0.8333, 0.3782], ["C", 0.0, 0.3333, 0.3782], ["H", 0.1667, 0.6667, 0.3539], ["H", 0.3333, 0.0, 0.3539], ["H", 0.1667, 0.1667, 0.3539], ["H", 0.3333, 0.5, 0.3539], ["H", 0.5, 0.8333, 0.3539], ["H", 0.5, 0.3333, 0.3539], ["H", 0.6667, 0.6667, 0.3539], ["H", 0.8333, 0.0, 0.3539], ["H", 0.6667, 0.1667, 0.3539], ["H", 0.8333, 0.5, 0.3539], ["H", 0.0, 0.8333, 0.3539], ["H", 0.0, 0.3333, 0.3539], ["Si", 0.001, 0.5045, 0.0006], ["Si", 0.1656, 0.8369, 0.0003], ["Si", 0.9982, 0.9986, 0.9992], ["Si", 0.1678, 0.3385, 0.0002], ["Si", 0.3327, 0.6695, 0.0013], ["Si", 0.3372, 0.1707, 0.9977], ["Si", 0.4989, 0.5033, 0.0009], ["Si", 0.6663, 0.8375, 0.0], ["Si", 0.498, 0.0004, 0.9997], ["Si", 0.6663, 0.337, 0.9996], ["Si", 0.8345, 0.6685, 1.0], ["Si", 0.837, 0.1709, 0.999], ["C", 0.1667, 0.671, 0.0147], ["C", 0.3325, 0.0037, 0.0138], ["C", 0.1678, 0.1684, 0.0121], ["C", 0.3338, 0.5033, 0.0153], ["C", 0.4994, 0.8359, 0.0147], ["C", 0.4995, 0.3355, 0.0139], ["C", 0.6676, 0.6693, 0.0138], ["C", 0.8349, 0.0033, 0.0139], ["C", 0.6669, 0.1688, 0.0129], ["C", 0.8327, 0.5011, 0.0144], ["C", 0.9995, 0.8345, 0.0146], ["C", 0.0014, 0.3375, 0.0143], ["Si", 0.1666, 0.6675, 0.0572], ["Si", 0.3331, 0.0009, 0.0567], ["Si", 0.167, 0.1667, 0.0561], ["Si", 0.3334, 0.5005, 0.0574], ["Si", 0.4999, 0.8339, 0.0571], ["Si", 0.4996, 0.3332, 0.0568], ["Si", 0.667, 0.6671, 0.0568], ["Si", 0.8338, 0.0007, 0.0566], ["Si", 0.6668, 0.167, 0.0563], ["Si", 0.833, 0.5, 0.057], ["Si", 0.9998, 0.8335, 0.0571], ["Si", 0.0002, 0.3339, 0.0569], ["C", 0.1667, 0.5, 0.0711], ["C", 0.3333, 0.8333, 0.0711], ["C", 0.1667, 1.0, 0.0711], ["C", 0.3333, 0.3333, 0.0711], ["C", 0.5, 0.6667, 0.0711], ["C", 0.5, 0.1667, 0.0711], ["C", 0.6667, 0.5, 0.0711], ["C", 0.8333, 0.8333, 0.0711], ["C", 0.6667, 1.0, 0.0711], ["C", 0.8333, 0.3333, 0.0711], ["C", 0.0, 0.6667, 0.0711], ["C", 0.0, 0.1667, 0.0711], ["Si", 0.1667, 0.5, 0.114], ["Si", 0.3333, 0.8333, 0.114], ["Si", 0.1667, 1.0, 0.114], ["Si", 0.3333, 0.3333, 0.114], ["Si", 0.5, 0.6667, 0.114], ["Si", 0.5, 0.1667, 0.114], ["Si", 0.6667, 0.5, 0.114], ["Si", 0.8333, 0.8333, 0.114], ["Si", 0.6667, 1.0, 0.114], ["Si", 0.8333, 0.3333, 0.114], ["Si", 0.0, 0.6667, 0.114], ["Si", 0.0, 0.1667, 0.114], ["C", 0.1667, 0.6667, 0.1283], ["C", 0.3333, 0.0, 0.1283], ["C", 0.1667, 0.1667, 0.1283], ["C", 0.3333, 0.5, 0.1283], ["C", 0.5, 0.8333, 0.1283], ["C", 0.5, 0.3333, 0.1283], ["C", 0.6667, 0.6667, 0.1283], ["C", 0.8333, 0.0, 0.1283], ["C", 0.6667, 0.1667, 0.1283], ["C", 0.8333, 0.5, 0.1283], ["C", 0.0, 0.8333, 0.1283], ["C", 0.0, 0.3333, 0.1283], ["Si", 0.1667, 0.6667, 0.171], ["Si", 0.3333, 0.0, 0.171], ["Si", 0.1667, 0.1667, 0.171], ["Si", 0.3333, 0.5, 0.171], ["Si", 0.5, 0.8333, 0.171], ["Si", 0.5, 0.3333, 0.171], ["Si", 0.6667, 0.6667, 0.171], ["Si", 0.8333, 0.0, 0.171], ["Si", 0.6667, 0.1667, 0.171], ["Si", 0.8333, 0.5, 0.171], ["Si", 0.0, 0.8333, 0.171], ["Si", 0.0, 0.3333, 0.171], ["C", 1.0, 0.5, 0.1852], ["C", 0.1667, 0.8333, 0.1852], ["C", 0.0, 0.0, 0.1852], ["C", 0.1667, 0.3333, 0.1852], ["C", 0.3333, 0.6667, 0.1852], ["C", 0.3333, 0.1667, 0.1852], ["C", 0.5, 0.5, 0.1852], ["C", 0.6667, 0.8333, 0.1852], ["C", 0.5, 1.0, 0.1852], ["C", 0.6667, 0.3333, 0.1852], ["C", 0.8333, 0.6667, 0.1852], ["C", 0.8333, 0.1667, 0.1852], ["Si", 1.0, 0.5, 0.228], ["Si", 0.1667, 0.8333, 0.228], ["Si", 0.0, 0.0, 0.228], ["Si", 0.1667, 0.3333, 0.228], ["Si", 0.3333, 0.6667, 0.228], ["Si", 0.3333, 0.1667, 0.228], ["Si", 0.5, 0.5, 0.228], ["Si", 0.6667, 0.8333, 0.228], ["Si", 0.5, 1.0, 0.228], ["Si", 0.6667, 0.3333, 0.228], ["Si", 0.8333, 0.6667, 0.228], ["Si", 0.8333, 0.1667, 0.228], ["C", 0.1667, 0.6667, 0.2423], ["C", 0.3333, 0.0, 0.2423], ["C", 0.1667, 0.1667, 0.2423], ["C", 0.3333, 0.5, 0.2423], ["C", 0.5, 0.8333, 0.2423], ["C", 0.5, 0.3333, 0.2423], ["C", 0.6667, 0.6667, 0.2423], ["C", 0.8333, 0.0, 0.2423], ["C", 0.6667, 0.1667, 0.2423], ["C", 0.8333, 0.5, 0.2423], ["C", 0.0, 0.8333, 0.2423], ["C", 0.0, 0.3333, 0.2423], ["H", 0.1667, 0.6667, 0.2665], ["H", 0.3333, 0.0, 0.2665], ["H", 0.1667, 0.1667, 0.2665], ["H", 0.3333, 0.5, 0.2665], ["H", 0.5, 0.8333, 0.2665], ["H", 0.5, 0.3333, 0.2665], ["H", 0.6667, 0.6667, 0.2665], ["H", 0.8333, 0.0, 0.2665], ["H", 0.6667, 0.1667, 0.2665], ["H", 0.8333, 0.5, 0.2665], ["H", 0.0, 0.8333, 0.2665], ["H", 0.0, 0.3333, 0.2665], ["O", 0.8309, 0.1845, 0.6579], ["O", 0.6821, 0.3452, 0.6571], ["O", 0.519, 0.206, 0.8516], ["Ga", 0.0357, 0.8408, 0.6824], ["O", 0.3335, 0.3574, 0.7043], ["O", 0.8466, 0.6683, 0.9628], ["O", 0.5088, 0.5256, 0.7617], ["O", 0.5252, 0.6935, 0.9063], ["Ga", 0.8201, 0.4994, 0.9383], ["O", 0.743, 0.1738, 0.8559], ["Ga", 0.4939, 0.3541, 0.9372], ["O", 0.7108, 0.0418, 0.9089], ["Ga", 0.1624, 0.6686, 0.9404], ["O", 0.8502, 0.1782, 0.963], ["Ga", 0.3184, 0.4997, 0.6781], ["O", 0.0017, 0.5198, 0.9635], ["Ga", 0.3441, 0.1775, 0.8394], ["O", 0.3501, 0.3807, 0.9136], ["O", 0.3045, 0.8185, 0.9154], ["Ga", 0.3169, 0.0211, 0.7341], ["O", 0.3083, 0.6531, 0.6576], ["O", 0.4873, 0.0109, 0.7504], ["O", 0.7702, 0.681, 0.8568], ["O", 0.5214, 0.1747, 0.7066], ["O", 0.1632, 0.8136, 0.6572], ["O", 0.4902, 0.5266, 0.6574], ["Ga", 0.1686, 0.1587, 0.6849], ["O", 0.0098, 0.6826, 0.8113], ["O", 0.8687, 0.4585, 0.8483], ["O", 0.9693, 0.3943, 0.7937], ["O", 0.1922, 0.9743, 0.7712], ["O", 0.3674, 0.2185, 0.747], ["Ga", 0.3354, 0.4687, 0.7382], ["Ga", 0.205, 0.1622, 0.7746], ["Ga", 0.6501, 0.1657, 0.6774], ["O", 0.8095, 0.8134, 0.9133], ["O", 0.1583, 0.4888, 0.7039], ["O", 0.6716, 0.4451, 0.8107], ["Ga", 0.5281, 0.3687, 0.7794], ["O", 0.6557, 0.4844, 0.9136], ["Ti", 0.4821, 0.8478, 0.7225], ["O", 0.7864, 0.7646, 0.7926], ["O", 0.6745, 0.8223, 0.66], ["O", 0.3511, 0.8626, 0.8054], ["Ga", 0.6421, 0.675, 0.6865], ["Ga", 0.5802, 0.0588, 0.8809], ["O", 0.816, 0.3274, 0.7047], ["Ga", 0.822, 0.0231, 0.7187], ["Ti", 0.682, 0.2831, 0.8293], ["Ga", 0.9873, 0.2578, 0.772], ["O", 0.4824, 0.4955, 0.9637], ["O", 0.6578, 0.8393, 0.9643], ["Ga", 0.8221, 0.5052, 0.6858], ["Ga", 0.6543, 0.7237, 0.7599], ["O", 0.6782, 0.9493, 0.8101], ["O", 0.148, 0.636, 0.8614], ["Ga", 0.8749, 0.2173, 0.9236], ["Ti", 0.3562, 0.9922, 0.9342], ["Ga", 0.9844, 0.3259, 0.686], ["Ti", 0.9726, 0.8423, 0.9332], ["O", 0.4802, 0.9926, 0.963], ["Ti", 0.3176, 0.4943, 0.939], ["Ti", 0.3469, 0.6986, 0.88], ["Ga", 0.6658, 0.6394, 0.8913], ["Ga", 0.163, 0.6624, 0.6867], ["O", 0.1886, 0.9829, 0.8377], ["O", 0.2044, 0.5401, 0.9131], ["O", 0.7565, 0.8212, 0.7237], ["O", 0.004, 0.0994, 0.7876], ["O", 0.453, 0.6461, 0.7107], ["O", 0.3184, 0.6584, 0.9643], ["O", 0.8138, 0.1485, 0.7507], ["O", 0.8397, 0.674, 0.6586], ["O", 0.4802, 0.1157, 0.9077], ["Ga", 0.5098, 0.34, 0.7152], ["O", 0.9866, 0.6576, 0.916], ["O", 0.9929, 0.9749, 0.9623], ["O", 0.6626, 0.523, 0.7029], ["O", 0.1611, 0.0004, 0.7082], ["O", 0.5087, 0.0129, 0.6563], ["O", 0.9967, 0.4952, 0.6583], ["O", 0.1578, 0.3288, 0.6573], ["O", 0.0155, 0.9881, 0.6592], ["O", 0.1844, 0.3343, 0.7619], ["O", 0.9951, 0.6662, 0.7028], ["O", 0.1794, 0.3558, 0.9633], ["Ti", 0.5312, 0.9541, 0.7905], ["O", 0.0009, 0.1654, 0.7043], ["Ga", 0.9168, 0.1792, 0.8601], ["Ga", 0.812, 0.6362, 0.8202], ["O", 0.9229, 0.0115, 0.8493], ["O", 0.4727, 0.8751, 0.8663], ["O", 0.3177, 0.1797, 0.6585], ["O", 0.0644, 0.3596, 0.8468], ["O", 0.6638, 0.3545, 0.9622], ["Ga", 0.2103, 0.3697, 0.8773], ["Ga", 0.9824, 0.5323, 0.8856], ["Ga", 0.6718, 0.2072, 0.7399], ["O", 0.6202, 0.1642, 0.7978], ["O", 0.1645, 0.8379, 0.9623], ["O", 0.3589, 0.2657, 0.8033], ["O", 0.0146, 0.2216, 0.8976], ["O", 0.863, 0.3785, 0.9113], ["O", 0.6454, 0.0017, 0.705], ["Ga", 0.6661, 0.8648, 0.9246], ["O", 0.1109, 0.9562, 0.9056], ["O", 0.3485, 0.5486, 0.8619], ["Ti", 0.0334, 0.51, 0.8267], ["O", 0.6483, 0.3615, 0.7504], ["Ga", 0.1781, 0.8641, 0.8051], ["Ga", 0.8479, 0.9499, 0.8095], ["Ga", 0.0838, 0.0163, 0.8686], ["O", 0.3598, 0.175, 0.9597], ["O", 0.2272, 0.2123, 0.8643], ["O", 0.5335, 0.8075, 0.7612], ["O", 0.3034, 0.817, 0.7137]]}, "structure_after_r2scan": {"lattice_angstrom": [[9.228, 5.328, 0.0], [-9.228, 5.328, 0.0], [0.0, 0.0, 44.166]], "sites_fractional": [["Si", 0.9986, 0.4985, 0.6202], ["Si", 0.1684, 0.8306, 0.62], ["Si", 0.0018, 0.9961, 0.6215], ["Si", 0.1642, 0.3302, 0.6194], ["Si", 0.3303, 0.6657, 0.6203], ["Si", 0.3311, 0.1675, 0.6222], ["Si", 0.4989, 0.5025, 0.6202], ["Si", 0.6669, 0.8305, 0.6226], ["Si", 0.5004, 0.0003, 0.6201], ["Si", 0.6683, 0.3349, 0.6198], ["Si", 0.8332, 0.6668, 0.6198], ["Si", 0.8331, 0.1671, 0.6202], ["C", 0.1654, 0.6644, 0.6058], ["C", 0.3325, 0.0005, 0.6069], ["C", 0.1644, 0.1643, 0.6064], ["C", 0.331, 0.4987, 0.6063], ["C", 0.4999, 0.8312, 0.6072], ["C", 0.4995, 0.3342, 0.6074], ["C", 0.6669, 0.6663, 0.6061], ["C", 0.834, 0.9987, 0.6081], ["C", 0.6674, 0.1674, 0.6056], ["C", 0.8341, 0.5012, 0.6061], ["C", 0.0008, 0.8316, 0.6064], ["C", 0.9995, 0.3328, 0.6061], ["Si", 0.1664, 0.6662, 0.5633], ["Si", 0.333, 0.0004, 0.5639], ["Si", 0.166, 0.1658, 0.5637], ["Si", 0.3329, 0.4998, 0.5635], ["Si", 0.5001, 0.8326, 0.5641], ["Si", 0.4997, 0.3333, 0.564], ["Si", 0.6666, 0.6666, 0.5636], ["Si", 0.8333, 0.9995, 0.5643], ["Si", 0.6668, 0.1668, 0.5634], ["Si", 0.8335, 0.5004, 0.5634], ["Si", 0.0002, 0.8332, 0.5636], ["Si", 0.9998, 0.3332, 0.5634], ["C", 0.1667, 0.5, 0.5493], ["C", 0.3333, 0.8333, 0.5493], ["C", 0.1667, 1.0, 0.5493], ["C", 0.3333, 0.3333, 0.5493], ["C", 0.5, 0.6667, 0.5493], ["C", 0.5, 0.1667, 0.5493], ["C", 0.6667, 0.5, 0.5493], ["C", 0.8333, 0.8333, 0.5493], ["C", 0.6667, 1.0, 0.5493], ["C", 0.8333, 0.3333, 0.5493], ["C", 0.0, 0.6667, 0.5493], ["C", 0.0, 0.1667, 0.5493], ["Si", 0.1667, 0.5, 0.5065], ["Si", 0.3333, 0.8333, 0.5065], ["Si", 0.1667, 1.0, 0.5065], ["Si", 0.3333, 0.3333, 0.5065], ["Si", 0.5, 0.6667, 0.5065], ["Si", 0.5, 0.1667, 0.5065], ["Si", 0.6667, 0.5, 0.5065], ["Si", 0.8333, 0.8333, 0.5065], ["Si", 0.6667, 1.0, 0.5065], ["Si", 0.8333, 0.3333, 0.5065], ["Si", 0.0, 0.6667, 0.5065], ["Si", 0.0, 0.1667, 0.5065], ["C", 0.1667, 0.6667, 0.4922], ["C", 0.3333, 0.0, 0.4922], ["C", 0.1667, 0.1667, 0.4922], ["C", 0.3333, 0.5, 0.4922], ["C", 0.5, 0.8333, 0.4922], ["C", 0.5, 0.3333, 0.4922], ["C", 0.6667, 0.6667, 0.4922], ["C", 0.8333, 0.0, 0.4922], ["C", 0.6667, 0.1667, 0.4922], ["C", 0.8333, 0.5, 0.4922], ["C", 0.0, 0.8333, 0.4922], ["C", 0.0, 0.3333, 0.4922], ["Si", 0.1667, 0.6667, 0.4494], ["Si", 0.3333, 0.0, 0.4494], ["Si", 0.1667, 0.1667, 0.4494], ["Si", 0.3333, 0.5, 0.4494], ["Si", 0.5, 0.8333, 0.4494], ["Si", 0.5, 0.3333, 0.4494], ["Si", 0.6667, 0.6667, 0.4494], ["Si", 0.8333, 0.0, 0.4494], ["Si", 0.6667, 0.1667, 0.4494], ["Si", 0.8333, 0.5, 0.4494], ["Si", 0.0, 0.8333, 0.4494], ["Si", 0.0, 0.3333, 0.4494], ["C", 1.0, 0.5, 0.4353], ["C", 0.1667, 0.8333, 0.4353], ["C", 0.0, 0.0, 0.4353], ["C", 0.1667, 0.3333, 0.4353], ["C", 0.3333, 0.6667, 0.4353], ["C", 0.3333, 0.1667, 0.4353], ["C", 0.5, 0.5, 0.4353], ["C", 0.6667, 0.8333, 0.4353], ["C", 0.5, 1.0, 0.4353], ["C", 0.6667, 0.3333, 0.4353], ["C", 0.8333, 0.6667, 0.4353], ["C", 0.8333, 0.1667, 0.4353], ["Si", 1.0, 0.5, 0.3924], ["Si", 0.1667, 0.8333, 0.3924], ["Si", 0.0, 0.0, 0.3924], ["Si", 0.1667, 0.3333, 0.3924], ["Si", 0.3333, 0.6667, 0.3924], ["Si", 0.3333, 0.1667, 0.3924], ["Si", 0.5, 0.5, 0.3924], ["Si", 0.6667, 0.8333, 0.3924], ["Si", 0.5, 1.0, 0.3924], ["Si", 0.6667, 0.3333, 0.3924], ["Si", 0.8333, 0.6667, 0.3924], ["Si", 0.8333, 0.1667, 0.3924], ["C", 0.1667, 0.6667, 0.3782], ["C", 0.3333, 0.0, 0.3782], ["C", 0.1667, 0.1667, 0.3782], ["C", 0.3333, 0.5, 0.3782], ["C", 0.5, 0.8333, 0.3782], ["C", 0.5, 0.3333, 0.3782], ["C", 0.6667, 0.6667, 0.3782], ["C", 0.8333, 0.0, 0.3782], ["C", 0.6667, 0.1667, 0.3782], ["C", 0.8333, 0.5, 0.3782], ["C", 0.0, 0.8333, 0.3782], ["C", 0.0, 0.3333, 0.3782], ["H", 0.1667, 0.6667, 0.3539], ["H", 0.3333, 0.0, 0.3539], ["H", 0.1667, 0.1667, 0.3539], ["H", 0.3333, 0.5, 0.3539], ["H", 0.5, 0.8333, 0.3539], ["H", 0.5, 0.3333, 0.3539], ["H", 0.6667, 0.6667, 0.3539], ["H", 0.8333, 0.0, 0.3539], ["H", 0.6667, 0.1667, 0.3539], ["H", 0.8333, 0.5, 0.3539], ["H", 0.0, 0.8333, 0.3539], ["H", 0.0, 0.3333, 0.3539], ["Si", 0.0009, 0.5018, 0.0007], ["Si", 0.1657, 0.8343, 0.0003], ["Si", 0.9983, 0.9963, 0.9992], ["Si", 0.1663, 0.3346, 0.0005], ["Si", 0.333, 0.6667, 0.0015], ["Si", 0.3377, 0.1682, 0.9977], ["Si", 0.4991, 0.5009, 0.0011], ["Si", 0.6663, 0.8347, 0.9999], ["Si", 0.4982, 0.9978, 0.9997], ["Si", 0.6665, 0.3349, 0.9998], ["Si", 0.8349, 0.6664, 0.9999], ["Si", 0.8363, 0.1684, 0.9991], ["C", 0.1669, 0.6687, 0.0146], ["C", 0.3327, 0.0013, 0.0136], ["C", 0.1679, 0.1659, 0.012], ["C", 0.3333, 0.5004, 0.0152], ["C", 0.4997, 0.8336, 0.0145], ["C", 0.4998, 0.3335, 0.0139], ["C", 0.6678, 0.6672, 0.0137], ["C", 0.8347, 0.0011, 0.0137], ["C", 0.6666, 0.1667, 0.0128], ["C", 0.8331, 0.4993, 0.0143], ["C", 0.9998, 0.8327, 0.0145], ["C", 0.0007, 0.3349, 0.0143], ["Si", 0.1666, 0.6672, 0.0572], ["Si", 0.333, 0.0004, 0.0566], ["Si", 0.167, 0.1661, 0.0561], ["Si", 0.3333, 0.5001, 0.0574], ["Si", 0.4999, 0.8335, 0.057], ["Si", 0.4996, 0.3328, 0.0568], ["Si", 0.667, 0.6667, 0.0567], ["Si", 0.8337, 0.0002, 0.0566], ["Si", 0.6667, 0.1665, 0.0563], ["Si", 0.8331, 0.4997, 0.057], ["Si", 0.9998, 0.8331, 0.057], ["Si", 1.0, 0.3335, 0.0569], ["C", 0.1667, 0.5, 0.0711], ["C", 0.3333, 0.8333, 0.0711], ["C", 0.1667, 1.0, 0.0711], ["C", 0.3333, 0.3333, 0.0711], ["C", 0.5, 0.6667, 0.0711], ["C", 0.5, 0.1667, 0.0711], ["C", 0.6667, 0.5, 0.0711], ["C", 0.8333, 0.8333, 0.0711], ["C", 0.6667, 1.0, 0.0711], ["C", 0.8333, 0.3333, 0.0711], ["C", 0.0, 0.6667, 0.0711], ["C", 0.0, 0.1667, 0.0711], ["Si", 0.1667, 0.5, 0.114], ["Si", 0.3333, 0.8333, 0.114], ["Si", 0.1667, 1.0, 0.114], ["Si", 0.3333, 0.3333, 0.114], ["Si", 0.5, 0.6667, 0.114], ["Si", 0.5, 0.1667, 0.114], ["Si", 0.6667, 0.5, 0.114], ["Si", 0.8333, 0.8333, 0.114], ["Si", 0.6667, 1.0, 0.114], ["Si", 0.8333, 0.3333, 0.114], ["Si", 0.0, 0.6667, 0.114], ["Si", 0.0, 0.1667, 0.114], ["C", 0.1667, 0.6667, 0.1283], ["C", 0.3333, 0.0, 0.1283], ["C", 0.1667, 0.1667, 0.1283], ["C", 0.3333, 0.5, 0.1283], ["C", 0.5, 0.8333, 0.1283], ["C", 0.5, 0.3333, 0.1283], ["C", 0.6667, 0.6667, 0.1283], ["C", 0.8333, 0.0, 0.1283], ["C", 0.6667, 0.1667, 0.1283], ["C", 0.8333, 0.5, 0.1283], ["C", 0.0, 0.8333, 0.1283], ["C", 0.0, 0.3333, 0.1283], ["Si", 0.1667, 0.6667, 0.171], ["Si", 0.3333, 0.0, 0.171], ["Si", 0.1667, 0.1667, 0.171], ["Si", 0.3333, 0.5, 0.171], ["Si", 0.5, 0.8333, 0.171], ["Si", 0.5, 0.3333, 0.171], ["Si", 0.6667, 0.6667, 0.171], ["Si", 0.8333, 0.0, 0.171], ["Si", 0.6667, 0.1667, 0.171], ["Si", 0.8333, 0.5, 0.171], ["Si", 0.0, 0.8333, 0.171], ["Si", 0.0, 0.3333, 0.171], ["C", 1.0, 0.5, 0.1852], ["C", 0.1667, 0.8333, 0.1852], ["C", 0.0, 0.0, 0.1852], ["C", 0.1667, 0.3333, 0.1852], ["C", 0.3333, 0.6667, 0.1852], ["C", 0.3333, 0.1667, 0.1852], ["C", 0.5, 0.5, 0.1852], ["C", 0.6667, 0.8333, 0.1852], ["C", 0.5, 1.0, 0.1852], ["C", 0.6667, 0.3333, 0.1852], ["C", 0.8333, 0.6667, 0.1852], ["C", 0.8333, 0.1667, 0.1852], ["Si", 1.0, 0.5, 0.228], ["Si", 0.1667, 0.8333, 0.228], ["Si", 0.0, 0.0, 0.228], ["Si", 0.1667, 0.3333, 0.228], ["Si", 0.3333, 0.6667, 0.228], ["Si", 0.3333, 0.1667, 0.228], ["Si", 0.5, 0.5, 0.228], ["Si", 0.6667, 0.8333, 0.228], ["Si", 0.5, 1.0, 0.228], ["Si", 0.6667, 0.3333, 0.228], ["Si", 0.8333, 0.6667, 0.228], ["Si", 0.8333, 0.1667, 0.228], ["C", 0.1667, 0.6667, 0.2423], ["C", 0.3333, 0.0, 0.2423], ["C", 0.1667, 0.1667, 0.2423], ["C", 0.3333, 0.5, 0.2423], ["C", 0.5, 0.8333, 0.2423], ["C", 0.5, 0.3333, 0.2423], ["C", 0.6667, 0.6667, 0.2423], ["C", 0.8333, 0.0, 0.2423], ["C", 0.6667, 0.1667, 0.2423], ["C", 0.8333, 0.5, 0.2423], ["C", 0.0, 0.8333, 0.2423], ["C", 0.0, 0.3333, 0.2423], ["H", 0.1667, 0.6667, 0.2665], ["H", 0.3333, 0.0, 0.2665], ["H", 0.1667, 0.1667, 0.2665], ["H", 0.3333, 0.5, 0.2665], ["H", 0.5, 0.8333, 0.2665], ["H", 0.5, 0.3333, 0.2665], ["H", 0.6667, 0.6667, 0.2665], ["H", 0.8333, 0.0, 0.2665], ["H", 0.6667, 0.1667, 0.2665], ["H", 0.8333, 0.5, 0.2665], ["H", 0.0, 0.8333, 0.2665], ["H", 0.0, 0.3333, 0.2665], ["O", 0.8342, 0.1817, 0.6576], ["O", 0.6848, 0.3405, 0.657], ["O", 0.5242, 0.2054, 0.8516], ["Ga", 0.0426, 0.8433, 0.6827], ["O", 0.3405, 0.3571, 0.7044], ["O", 0.8497, 0.6655, 0.9626], ["O", 0.5213, 0.5216, 0.7614], ["O", 0.536, 0.6919, 0.9048], ["Ga", 0.824, 0.4946, 0.9388], ["O", 0.7464, 0.1635, 0.8559], ["Ga", 0.498, 0.3529, 0.9379], ["O", 0.72, 0.0349, 0.9086], ["Ga", 0.1648, 0.6639, 0.9406], ["O", 0.8487, 0.1751, 0.9629], ["Ga", 0.3232, 0.5009, 0.679], ["O", 0.002, 0.5159, 0.9634], ["Ga", 0.3492, 0.1723, 0.8388], ["O", 0.3504, 0.3755, 0.9139], ["O", 0.3069, 0.8117, 0.9154], ["Ga", 0.3207, 0.0083, 0.7333], ["O", 0.3111, 0.6523, 0.6579], ["O", 0.499, 0.0069, 0.7507], ["O", 0.7817, 0.6716, 0.8567], ["O", 0.5286, 0.1682, 0.7062], ["O", 0.1644, 0.8118, 0.6572], ["O", 0.4946, 0.5271, 0.6574], ["Ga", 0.1743, 0.1579, 0.6848], ["O", 0.0198, 0.6759, 0.8114], ["O", 0.8761, 0.4486, 0.8477], ["O", 0.9868, 0.393, 0.7924], ["O", 0.2007, 0.965, 0.7709], ["O", 0.3702, 0.2063, 0.7454], ["Ga", 0.3464, 0.4667, 0.7391], ["Ga", 0.2144, 0.1542, 0.7734], ["Ga", 0.6542, 0.1605, 0.6767], ["O", 0.8192, 0.81, 0.9128], ["O", 0.1551, 0.4866, 0.7029], ["O", 0.6835, 0.4404, 0.8102], ["Ga", 0.5403, 0.3659, 0.7798], ["O", 0.659, 0.4804, 0.9137], ["Ti", 0.488, 0.8412, 0.7228], ["O", 0.7976, 0.7596, 0.7918], ["O", 0.6759, 0.8195, 0.6594], ["O", 0.3603, 0.8521, 0.8044], ["Ga", 0.6701, 0.6683, 0.6808], ["Ga", 0.5862, 0.0465, 0.8813], ["O", 0.8213, 0.322, 0.7045], ["Ga", 0.8279, 0.0166, 0.7181], ["Ti", 0.6876, 0.2764, 0.8302], ["Ga", 0.9982, 0.2521, 0.7709], ["O", 0.4815, 0.4911, 0.9637], ["O", 0.6576, 0.8322, 0.964], ["Ga", 0.829, 0.496, 0.6856], ["Ga", 0.6678, 0.7193, 0.7586], ["O", 0.6926, 0.9486, 0.8101], ["O", 0.1515, 0.625, 0.8618], ["Ga", 0.8791, 0.2137, 0.9237], ["Ti", 0.3585, 0.9872, 0.9339], ["Ga", 0.9892, 0.3222, 0.6852], ["Ti", 0.9806, 0.8392, 0.934], ["O", 0.4804, 0.9873, 0.9628], ["Ti", 0.3138, 0.4852, 0.9402], ["Ti", 0.3499, 0.6894, 0.8804], ["Ga", 0.6757, 0.6366, 0.8909], ["Ga", 0.1675, 0.663, 0.6868], ["O", 0.1973, 0.9761, 0.8372], ["O", 0.2093, 0.5359, 0.9134], ["O", 0.767, 0.8154, 0.7222], ["O", 0.0142, 0.0925, 0.7863], ["O", 0.4377, 0.6392, 0.7139], ["O", 0.3178, 0.6522, 0.9643], ["O", 0.8225, 0.1435, 0.7501], ["O", 0.8328, 0.6695, 0.658], ["O", 0.4848, 0.1038, 0.907], ["Ga", 0.5142, 0.3319, 0.715], ["O", 0.9892, 0.6525, 0.9157], ["O", 0.9948, 0.9719, 0.9622], ["O", 0.6684, 0.5145, 0.7023], ["O", 0.1659, 0.9989, 0.708], ["O", 0.511, 0.0086, 0.6562], ["O", 0.9932, 0.4932, 0.6581], ["O", 0.1613, 0.3292, 0.6575], ["O", 0.0188, 0.9857, 0.6591], ["O", 0.1948, 0.3291, 0.7614], ["O", 0.9973, 0.6654, 0.702], ["O", 0.1734, 0.3471, 0.9634], ["Ti", 0.5428, 0.95, 0.7906], ["O", 0.0059, 0.1619, 0.7038], ["Ga", 0.9209, 0.169, 0.8603], ["Ga", 0.8242, 0.6308, 0.8195], ["O", 0.9333, 0.0048, 0.849], ["O", 0.4732, 0.8655, 0.8658], ["O", 0.3214, 0.1791, 0.6584], ["O", 0.0685, 0.3475, 0.846], ["O", 0.6648, 0.3525, 0.9623], ["Ga", 0.2156, 0.3592, 0.8782], ["Ga", 0.983, 0.5279, 0.8852], ["Ga", 0.6777, 0.1995, 0.7396], ["O", 0.6275, 0.1585, 0.7984], ["O", 0.1637, 0.8332, 0.962], ["O", 0.3676, 0.2582, 0.8022], ["O", 0.0194, 0.2185, 0.8976], ["O", 0.8659, 0.3734, 0.9112], ["O", 0.6506, 0.9931, 0.7048], ["Ga", 0.675, 0.858, 0.9246], ["O", 0.121, 0.9517, 0.9061], ["O", 0.3493, 0.5383, 0.8622], ["Ti", 0.0432, 0.4976, 0.8268], ["O", 0.6523, 0.3527, 0.75], ["Ga", 0.188, 0.8556, 0.8049], ["Ga", 0.8597, 0.9449, 0.809], ["Ga", 0.0922, 0.0061, 0.8686], ["O", 0.3623, 0.1715, 0.9595], ["O", 0.232, 0.2036, 0.8642], ["O", 0.5528, 0.8092, 0.7608], ["O", 0.3087, 0.8219, 0.7145]]}, "definitions": "The barrier for holes is the channel's valence edge less the insulator's, and that for electrons is the insulator's conduction edge less the channel's. By our own rule, the glass's valence edge passes over one filled level for every 20 anions, which in oxides usually puts it 0.2 to 0.7 eV under the highest, and with nitrogen can put it further. Its conduction edge passes over up to as many empty levels that are spread over fewer than ten atoms.", "run_times": ["r²SCAN and HSE06 on the channel's crystal (8 atoms): 8 s on 16 vCPUs (Intel Xeon).", "melt, quench and vibrations of the glass with PET-MAD, 6 runs (117 atoms): 940 to 2,335 s each on 4 vCPUs (AMD EPYC, Intel Xeon).", "r²SCAN relaxation of the glass in the DFT code, 6 runs (117 atoms): 275 to 607 s each on 16 vCPUs (Intel Xeon).", "levels of the glass in the DFT code, once with HSE06 and twice with dielectric-dependent PBE0, 6 runs (117 atoms): 354 to 518 s each on 16 vCPUs (AMD EPYC, Intel Xeon).", "melt and quench of the insulator on the channel with PET-MAD, 10 runs (284 atoms): 1,188 to 1,996 s each on 16 vCPUs (AMD EPYC).", "r²SCAN relaxation of the stack in the DFT code, 10 runs (380 atoms): 210 to 514 s each on 16 vCPUs (Intel Xeon)."]}